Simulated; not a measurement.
{"formula": "CsTl2ZnBr5", "space_group": "I4/mcm", "property": "relaxed structure and formation energy", "method": {"name": "r²SCAN+rVV10", "program": "our DFT code"}, "notes": ["A learned potential took the relaxation's first steps, and DFT finished it. No distortion of lower symmetry was looked for, except any that an order of spins or orbitals brings, so the crystal may be unstable against one.", "The values with spin–orbit coupling rest on a further run, with no atom moved. All the others leave it out. In our tests on six compounds, our DFT code and VASP differed by 0.01 eV per atom on average in the coupling's effect on the formation energy.", "The hull is built from a list of measured and predicted phases of these elements, in the same method. Most of those were relaxed by a learned potential and then loosely by DFT, which in a few left the potential's cell as it was.", "Without spin–orbit coupling, which lowers free atoms of Tl, Pb, Bi and Po, the cohesive energy is too high.", "A label such as Br1 counts that element's sites, in the structure's order.", "The formation energy is relative to bcc Cs, hcp Tl, hcp Zn and solid Br₂.", "Our list of phases has no other structure of this formula, so none was compared.", "Without spin–orbit coupling, the gap in r²SCAN+rVV10 of a halide of Tl or Pb is typically about 10% too narrow.", "With spin–orbit coupling a gap in r²SCAN+rVV10 is usually too narrow, so it needn't be nearer the real one than the gap without."], "structure": {"cell": {"a": 8.871, "c": 14.949}, "sites": [["Cs", "4a", 0, 0, 0.25], ["Tl", "8h", 0.1567, 0.6567, 0], ["Zn", "4b", 0, 0.5, 0.25], ["Br", "4c", 0, 0, 0], ["Br", "16l", 0.1496, 0.6496, 0.3507]], "relaxed_in": "r²SCAN+rVV10", "before_relaxation": {"source": "a calculated one from the Alexandria database", "space_group": "I4/mcm", "cell": {"a": 9.182, "c": 15.314}, "sites": [["Cs", "4a", 0, 0, 0.25], ["Tl", "8h", 0.1636, 0.6636, 0], ["Zn", "4b", 0, 0.5, 0.25], ["Br", "4c", 0, 0, 0], ["Br", "16l", 0.1455, 0.6455, 0.3505]]}}, "values": {"formation_energy_eV_per_atom": -1.266, "energy_above_hull_meV_per_atom": 0, "cohesive_energy_eV_per_atom": 2.89, "band_gap_eV": 3.48, "gap_is_direct": false, "least_direct_gap_eV": 3.52, "density_g_per_cm3": 5.68, "volume_Å3_per_atom": 32.68, "magnetic_order": "none", "formation_energy_with_spin_orbit_eV_per_atom": -1.225, "band_gap_with_spin_orbit_eV": 3.18, "least_direct_gap_with_spin_orbit_eV": 3.18, "dimensions_of_bonding": 3, "is_polar": false, "nearest_neighbours_Å": {"Zn–Br": 2.41, "Tl–Br": 3.3, "Cs–Br": 3.7}, "neighbours": {"Cs": "10 Br (8 at 3.70 and 2 at 3.74 Å)", "Tl": "8 Br (2 at 3.30, 2 at 3.35 and 4 at 3.52 Å)", "Zn": "4 Br at 2.41 Å [ZnBr₄ tetrahedron, angles 103 to 113°]", "Br1": "4 Tl at 3.35 Å and 2 Cs at 3.74 Å", "Br2": "1 Zn at 2.41 Å, 3 Tl (1 at 3.30 and 2 at 3.52 Å) and 2 Cs at 3.70 Å"}, "shortest_distances_of_other_pairs_Å": {"Tl–Tl": 3.93}, "lowest_mixture_of_other_formulas": [{"formula": "CsTlZnBr4", "space_group": "P2_1/m", "share_of_atoms": 0.778, "formation_energy_eV_per_atom": -1.347, "structure_is_from": "Alexandria"}, {"formula": "TlBr", "space_group": "Pm-3m", "share_of_atoms": 0.222, "formation_energy_eV_per_atom": -0.954, "structure_is_from": "the Materials Project"}], "energy_above_that_mixture_meV_per_atom": -6}, "notes_on_the_results": {"notes": ["Through its 8 Br, Tl shares faces with 5 Tl, edges with 2 Zn, and corners with 2 Tl and 2 Zn. Through its 4 Br, Zn shares edges with 4 Tl, and corners with 4 Tl. That count leaves out Cs.", "The relaxed crystal is itself among the listed phases, one from Alexandria.", "No moments survive from a start with parallel spins.", "The band gap is indirect, from the zone-boundary point k = (0.5, 0.5, 0) to the zone-boundary point k = (0, 0, 1). The least direct gap lies at the zone-boundary point k = (0, 0, 1). Here k is in the reciprocal axes of the conventional cell."], "on_the_method": {"known_error": "On compounds with a large volume per atom in our tests, it missed measured formation enthalpies by 0.06 eV per atom and volumes by 1.7% on average. Its competing phases and elements may have used any of our builds. Put on one zero, their energies agreed within 0.13 meV per atom in nine of ten, but about one magnetic run in fifty ended in another state."}}, "run_times": {"relaxation_and_ground_state": ["The learned potential PET-MAD, first guess at the structure, which DFT may not use (18 atoms): 10 s on 4 vCPUs (AMD EPYC).", "Our DFT code, r²SCAN+rVV10 single point, 2 runs (18 atoms, 16 k-points): 13 s and 24 s (spin-polarised) on 4 vCPUs (Intel Xeon).", "Our DFT code, r²SCAN+rVV10 relaxation, 2 runs (18 atoms): 7 s (75 k-points, 2 steps) and 12 s (16 k-points, 6 steps) on 16 vCPUs (Intel Xeon).", "Our DFT code, r²SCAN+rVV10 single point with band energies, 2 runs (18 atoms, 16 k-points): 6 s (bands at 39 k-points) and 17 s (bands at 24 k-points) on 16 vCPUs.", "Our DFT code, r²SCAN+rVV10 single point with band energies (18 atoms, 16 k-points, bands at 10 k-points): 27 s on 4 vCPUs (Intel Xeon).", "Our DFT code, r²SCAN+rVV10+SOC single point with band energies, 2 runs (18 atoms, 16 k-points): 17 s (bands at 9 k-points) and 36 s (with a search for the band edges over many further k-points) on 16 vCPUs (Intel Xeon).", "Together these used 30 vCPU-minutes."]}}